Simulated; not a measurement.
{"formula": "ZnCoP2O7", "space_group": "P-1", "property": "refractive index and optical absorption", "method": {"name": "r²SCAN+U by independent particles, moved to HSE06's gap, without excitons, local fields, phonons or spin–orbit coupling", "program": "dft", "known_error": "We have no test on magnets, and in our tests on 54 other crystals with direct gaps over 1.2 eV, it missed the refractive index measured below the gap by 3% on average."}, "notes": ["In a magnet one shift for all transitions is crude, and those within an ion's own shell, which colour many such crystals, are missing.", "The onsets share the error of HSE06's gap. In our tests on 44 magnetic insulators of 3d metals, HSE06 missed the measured gap, mostly an edge of absorption, by 0.7 eV on average, and was usually too wide.", "The remaining notes are on the crystal's structure and ground state.", "In our tests on oxides, the gap in r²SCAN with a U missed measured ones by 0.5 eV on average, and was about as often too wide as too narrow.", "r²SCAN+U can choose the wrong magnetic order, or give one to a crystal that really has none."], "caution": "The crystal's structure or ground state is in some doubt; see the notes after the results.", "structure": {"cell": {"a": 6.155, "b": 6.373, "c": 6.713, "alpha": 67.73, "beta": 78.72, "gamma": 81.14}, "sites": [["Zn", "2i", 0.0589, 0.2218, 0.2842], ["Co", "2i", 0.3471, 0.4009, 0.7302], ["P", "2i", 0.1485, 0.709, 0.2688], ["P", "2i", 0.41, 0.8584, 0.8263], ["O", "2i", -0.0085, 0.5783, 0.2172], ["O", "2i", 0.0298, 0.8687, 0.3853], ["O", "2i", 0.2751, 0.7176, 0.762], ["O", "2i", 0.2596, 0.8805, 0.046], ["O", "2i", 0.3263, 0.5426, 0.386], ["O", "2i", 0.366, 0.2669, 0.1043], ["O", "2i", 0.4241, 0.1006, 0.678]], "relaxed_in": "r²SCAN+U (U = 2.3 eV on Co)", "starting_structure": "a calculated one from the Materials Project"}, "values": {"refractive_index_at_long_wavelengths": 1.72, "electronic_permittivity": 2.95, "refractive_index_at_589_nm": 1.73, "refractive_index_at_589_nm_by_polarisation": {"at 8° from c": 1.71, "at 27° from a": 1.74, "at 38° from b": 1.75}, "birefringence_at_long_wavelengths": 0.033, "birefringence_at_589_nm": 0.034, "abbe_number": 65, "onset_of_direct_absorption_at_1_per_μm_eV": 5.47, "onset_above_band_gap_eV": 0.58, "onset_of_direct_absorption_at_10_per_μm_eV": 7.05, "direct_absorption_at_589_nm_per_μm": 0, "efficiency_of_an_ideal_solar_cell_0.5_μm_thick_by_direct_absorption_percent": 0.0}, "ground_state": {"method": "r²SCAN+U", "program": "dft", "energy_above_hull_meV_per_atom": 18, "magnetic_order": "antiferromagnetic"}, "notes_on_the_results": {"notes": ["Every transition is moved up by 1.19 eV, which makes the least direct gap 4.91 eV, as in HSE06. That is also its band gap, to within 0.02 eV.", "The transition across r²SCAN+U's least direct gap is forbidden or nearly so: its Kane energy 2|p|²/m is under 0.01 eV. No transition at that point up to 3.0 eV higher has a mean Kane energy of 1 eV.", "Direct absorption that is under 1 per μm, but can still matter in a thick piece, begins at the least direct gap of 4.91 eV.", "Some polarisation reaches 1 per μm at 4.96 eV, and at 6.06 eV all of them do, a spread of 1.11 eV. The first polarisation lies at 48° from a and the last at 24° from a, 57° apart. In between, the strongest absorption falls back to 0.05 per μm, at 5.32 eV.", "The remaining notes are on the crystal's structure and ground state.", "The crystal lies 18 meV per atom above another structure of this formula, one from the Materials Project in space group P2_1/c."]}, "run_times": {"this_property": ["HSE06 single point with band energies (44 atoms, 12 k-points, bands at 7 k-points, spin-polarised): 1.9 min on 16 vCPUs (AMD EPYC).", "r²SCAN+U single point with independent-particle optics (44 atoms, 84 k-points, 42-point k-mesh for the optics, 294 bands, k·p interpolation between the k-points, spin-polarised): 2.4 min on 16 vCPUs (AMD EPYC).", "r²SCAN+U single point with independent-particle optics (44 atoms, 84 k-points, 1 k-point for the optics, 89 empty bands, spin-polarised): 2.3 min on 16 vCPUs (AMD EPYC).", "Together these used 1.8 vCPU-hours."]}}